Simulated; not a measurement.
{"formula": "Mg3V2O8", "space_group": "Cmce", "property": "core-level shift in X-ray photoemission", "of": {"line": "O 1s", "reference": "IrO₂, in space group 136"}, "method": {"name": "r²SCAN without spin–orbit coupling, with a core electron taken out of one atom in a supercell of 104 atoms, and the valence electrons relaxed (ΔSCF). Our own script subtracts the reference crystal's result", "program": "VASP 6.6.1, with our DFT code and pydefect 0.10.1 for a charged supercell's images", "known_error": "In our tests on 16 lines of oxides with a gap, 11 shifts were 0.4 to 1.5 eV above the measured ones, by 1.1 on average, and the others, which were Ti's and those of the narrow-gap Bi₂O₂Se, were up to 0.8 below them."}, "notes": ["The hole leaves the supercell charged. The screening part includes a correction of +0.55 eV for its periodic images, with the electrons' permittivity of 3.5 to 3.6 that our DFT code gives in r²SCAN.", "Counted from the valence band's top, as the known error's measurements of such crystals are too, a shift tells as much of that top as of the atom's charge. Counted from the Fermi level, as most spectra are, the line would lie higher by up to that top's real distance from the conduction band. The top is r²SCAN's, whose error differs between kinds of state, so a small shift between two crystals with unlike tops may be the functional's.", "The sites of O are numbered as the structure lists them, and a value without a site is the mean over its atoms.", "A positive shift is a higher binding energy than the reference's. The initial-state part is from the level's depth in the ground state, and the screening part is positive where the hole is screened less well than in the reference. Satellites, vibrations and surfaces are left out.", "The level's depth is from the crystal's own cell, and the screening part from two runs of the supercell with the same settings, with the hole and without. There the hole's atom is a species of its own, and the others may have softer PAW files.", "The reference was calculated at its measured structure.", "The remaining notes are on the crystal's structure and ground state.", "In our tests on thirteen oxides of pentavalent V, the gap in r²SCAN was from 13% narrower than the measured one to 30% wider, and more often wider."], "caution": "The crystal's structure or ground state is in some doubt; see the notes after the results.", "values": {"binding_energy_from_the_valence_band_top_eV": 528.02, "binding_energy_shift_eV": -1.98, "initial_state_part_eV": -3.62, "screening_part_eV": 1.64, "binding_energy_from_the_valence_band_top_by_site_eV": {"O1": 528.1, "O2": 527.99, "O3": 527.98}, "binding_energy_shift_by_site_eV": {"O1": -1.9, "O2": -2.01, "O3": -2.02}, "initial_state_part_by_site_eV": {"O1": -3.66, "O2": -3.67, "O3": -3.59}, "screening_part_by_site_eV": {"O1": 1.76, "O2": 1.66, "O3": 1.57}, "counted_from": "the valence band's top", "reference_counted_from": "the Fermi level"}, "structure": {"cell": {"a": 6.032, "b": 11.436, "c": 8.292}, "sites": [["Mg", "4a", 0, 0, 0], ["Mg", "8e", 0.25, 0.1357, 0.25], ["V", "8f", 0, 0.1203, 0.6197], ["O", "8f", 0, 0.0024, 0.2458], ["O", "8f", 0, 0.2482, 0.7262], ["O", "16g", 0.2285, 0.1176, 0.501]], "relaxed_in": "r²SCAN", "starting_structure": "a calculated one from the Materials Project"}, "ground_state": {"method": "r²SCAN", "program": "our DFT code", "energy_above_hull_meV_per_atom": 0, "magnetic_order": "none"}, "notes_on_the_results": {"notes": ["The remaining notes are on the crystal's structure and ground state.", "Learned potentials relaxed some other structures of this formula and put them higher, and DFT didn't calculate them, so one may still be lower."]}, "run_times": {"this_property": ["Our DFT code, r²SCAN DFPT permittivity and Born charges with their ground state (26 atoms, 45 k-points, 45-point k-mesh for the density and further k-points of its own for the field's response): 12 s on 16 vCPUs (AMD EPYC).", "pydefect, image-charge correction: 1 s on 4 vCPUs (AMD EPYC).", "Its runs, timed or not, include those on its reference."]}}